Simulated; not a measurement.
{"step": "the N vacancy + H₂ → 2 H on its cations, in a cell of charge +1", "site": "a vacancy of N", "place": "1.3 Å into the Al₀.₂₅Ga₀.₇₅N from interface 1, the metal face, (0001), of Al₀.₂₅Ga₀.₇₅N under SiO₂", "stack": "SiO₂ on the polar faces of Al₀.₂₅Ga₀.₇₅N", "series": ["the reactions of one N vacancy (at N132, a vacancy of N) in a stack of SiO₂ on the polar faces of Al₀.₂₅Ga₀.₇₅N, by the reagent", "the step the N vacancy + H₂ → 2 H on its cations, in a cell of charge +1, at the N vacancy of Al₀.₂₅Ga₀.₇₅N in a stack of SiO₂ on the polar faces of Al₀.₂₅Ga₀.₇₅N, by its depth at interface 1, the metal face, (0001), of Al₀.₂₅Ga₀.₇₅N under SiO₂"], "model": "The clean cell has 266 atoms and is 11.5 × 11.5 Å in the plane. It repeats 12 Å of Al₀.₂₅Ga₀.₇₅N and 13 Å of amorphous SiO₂, with no vacuum. In the plane the Al₀.₂₅Ga₀.₇₅N has r²SCAN's lattice constant of GaN (a = 3.184 Å). About a quarter of each plane's cations are Al, at random, but its band edges are an ordered alloy's. The film is one small, fully bonded network of about 2.3 g/cm³, which stands in for the glass. Interface 1 has nine Ga–O and three Al–O bonds to the film. Interface 2 has seven N–Si and four N–Ga bonds to the film, with four Ga atoms in the film beside it. Both faces' bonding was chosen by counting electrons, to fill every bond and to offset the crystal's polarisation. The cell has one threefold Al atom and three threefold O atoms. The cell began with the bonds of a model of SiO₂ on the polar faces of GaN. That is one of 48 networks that were annealed by switching bonds under a model of springs, with six H atoms on chosen sorts of site. The learned potential PET-MAD relaxed the lowest, and r²SCAN chose among eight for a low energy, a clean gap, a small field in the channel and a usual density. The cell was aged until 47 anneals and pushes with PET-MAD proposed nothing that r²SCAN put 0.01 eV lower. r²SCAN then relaxed its atoms and its period. A real interface has many local structures, and this is only one.", "method": "Plane-wave PAW DFT in our DFT code, with waves that fade out about a cutoff of 510 eV and end at 561, the one k-point (¼, ¼, ¼) and 0.01 eV of Gaussian smearing. A model of springs sketched routes for this step, with its possible partners and the sides from which they meet. A learned potential followed those, and proposed 2 routes. The meta-GGA r²SCAN took a single point at each one's top, and relaxed the ends of each, with all atoms free in a fixed lattice. It ran a climbing-image nudged elastic band of five inner images on 1 of them. The screened hybrid HSE06 then relaxed that route's ends and band again. The values in the double range-separated hybrid HISS are single points on HSE06's structures. A charge's periodic images are removed by this study's own solution of Komsa and Pasquarello's model for layered dielectrics. A band edge is the bulk's in the same functional, lined up by the potential in its layer. Every functional's start, top and end were solved with a search for lower electronic states. This is one step at one site of one model, and another mechanism can be lower. The energies have no vibrations, tunnelling or temperature.", "known_errors": "Against 10 measured activation energies of H₂'s reaction with dangling bonds and of the H's loss, with zero-point terms, HSE06 was 0.35 eV off on average (16% of their size). That missed our marks, but beat predicting no change between like cases. The others' mean misses were: HISS 0.36 eV (17%), r²SCAN 0.39 eV (18%). At the Si and Ge of a channel, its barriers counted from H₂ in the gas were on average 0.33 eV too low (21%), and its energies to free an H atom 0.48 eV too high (18%). Some of the measured barriers count from H₂ dissolved in the oxide, which could move that first error by 0.1 eV (6%) either way. Those are all in Si, SiGe, SiC or SiO₂, and no other material's, passivant's or step's energy was checked. In 162 cases drawn at random, a wider search from another seed found a top over 0.1 eV lower in r²SCAN for 11, by up to 1.05 eV (65% of its barrier). In 124 cases, VASP's r²SCAN barrier on the same structures differed by 0.01 eV on average (0.9%).", "conventions": "The reaction energy is the end's less the start's. Each is this route's own local minimum, with the reactants or the products side by side, and their lowest form can lie well under it. Atoms keep their numbers in the clean stack, but for added ones and the site's own H, which follow those, and z runs across the layers. Each near atom is given in one periodic image, so a bond may cross the cell's edge. An IAO charge is an atom's charge in our DFT code's intrinsic atomic orbitals. This thin cell's gap is wider than the bulk's, so it can hold a carrier on atoms that it would leave in a thick layer.", "bonds_in_HSE06": {"broken": ["H267–H268"], "formed": ["Ga117–H268", "Ga137–H267", "Ga139–H268"]}, "barrier_eV": {"HSE06": 1.19, "HISS": 1.23, "r²SCAN": 1.17}, "reverse_barrier_eV": {"HSE06": 1.64, "HISS": 1.87, "r²SCAN": 1.63}, "reaction_energy_eV": {"HSE06": -0.45, "HISS": -0.64, "r²SCAN": -0.46}, "agreement_of_the_functionals": {"spread_of_the_barrier": "0.06 eV, or 5% of HSE06's barrier", "all_give_the_reaction_energy_one_sign": true}, "paths": {"HSE06": {"distance_along_it_angstrom": [0.0, 0.71, 3.13, 5.68, 8.09, 9.59, 11.29], "uncorrected_energy_eV": [0.0, 0.01, 0.56, 0.81, 1.17, -0.36, -0.46], "lengths_angstrom": {"Ga117–H268": [4.99, 5.0, 5.26, 4.25, 2.42, 1.73, 1.77], "Ga137–H267": [2.46, 2.54, 2.36, 1.99, 1.7, 1.61, 1.55], "Ga139–H267": [4.57, 4.47, 5.08, 3.75, 2.72, 2.99, 3.09], "Ga139–H268": [3.95, 4.16, 4.5, 3.1, 2.13, 1.81, 1.88], "Al144–H267": [3.91, 4.12, 4.28, 3.05, 2.55, 2.32, 2.6], "H267–H268": [0.75, 0.75, 0.76, 0.76, 0.93, 2.23, 2.38]}}, "r²SCAN": {"distance_along_it_angstrom": [0.0, 0.44, 2.76, 5.27, 7.94, 9.54, 11.22], "uncorrected_energy_eV": [0.0, 0.01, 0.45, 0.83, 1.15, -0.34, -0.47], "lengths_angstrom": {"Ga117–H268": [5.01, 4.89, 5.19, 4.41, 2.47, 1.73, 1.76], "Ga137–H267": [2.5, 2.41, 2.51, 2.02, 1.71, 1.6, 1.54], "Ga139–H267": [4.59, 4.4, 4.93, 3.94, 2.73, 3.0, 3.09], "Ga139–H268": [3.96, 3.91, 4.43, 3.28, 2.13, 1.8, 1.87], "Al144–H267": [3.94, 4.03, 4.28, 3.24, 2.54, 2.34, 2.59], "H267–H268": [0.75, 0.75, 0.75, 0.76, 0.92, 2.28, 2.39]}}}, "hydrogen's_vibrations_in_r²SCAN": {"moving_atoms_with_all_others_held": ["H267", "H268"], "harmonic_modes_per_cm": {"start": [159, 203, 335, 447, 557, 4251], "top": ["342i", 576, 928, 1018, 1395, 1938], "end": [448, 676, 724, 948, 1295, 1955]}, "zero_point_energy_to_add_eV": {"barrier": {"H": -0.006, "D": -0.004}, "reverse_barrier": {"H": -0.012, "D": -0.008}, "reaction_energy": {"H": 0.006, "D": 0.004}}}, "rates": {"about": "Estimates as (kT/h) exp(−barrier/kT), with any zero-point term above, and with no entropy or tunnelling. They are for atoms that already lie as at that end, so the supply of a reactant isn't in them. A barrier under 0.15 eV has none, nor has a path with no top between its ends, or an end that is held or that lies over a dip. The isotope ratio is from the harmonic partition functions of the modes above. An error of 0.1 eV is a factor of 18 at 125 °C, and of 6 at 400 °C.", "forward at 125 °C": {"log10_per_second": {"HSE06": -2.1, "HISS": -2.6, "r²SCAN": -1.8}, "spread_in_decades": 0.8, "rate_over_that_with_D_for_every_moving_H": 2.2}, "forward at 400 °C": {"log10_per_second": {"HSE06": 4.3, "HISS": 4.0, "r²SCAN": 4.4}, "spread_in_decades": 0.4, "rate_over_that_with_D_for_every_moving_H": 2.1}, "reverse at 125 °C": {"log10_per_second": {"HSE06": -7.7, "HISS": -10.6, "r²SCAN": -7.6}, "spread_in_decades": 3.0, "rate_over_that_with_D_for_every_moving_H": 1.3}, "reverse at 400 °C": {"log10_per_second": {"HSE06": 1.0, "HISS": -0.8, "r²SCAN": 1.0}, "spread_in_decades": 1.8, "rate_over_that_with_D_for_every_moving_H": 1.4}}, "electrons_in_HSE06": {"gap of Al₀.₂₅Ga₀.₇₅N, eV": 3.72, "start": {"iao_charges": {"H267": 0.06, "H268": 0.03, "Al144": 1.18, "Ga137": 0.57, "Ga139": 0.87, "Ga117": 0.72}, "localised orbitals over the valence edge of Al₀.₂₅Ga₀.₇₅N": [{"eV": -0.34, "spin": "both", "filling": 1.0, "largest_shares": {"Ga137": 0.2, "N124": 0.08, "Ga117": 0.07, "Ga139": 0.07}}, {"eV": 3.37, "spin": "both", "filling": 0.0, "largest_shares": {"Ga137": 0.22, "Ga117": 0.2, "N94": 0.06, "Ga139": 0.05}}]}, "top": {"iao_charges": {"H267": -0.04, "H268": 0.07, "Al144": 1.22, "Ga137": 0.65, "Ga139": 0.73, "Ga117": 0.56}, "localised orbitals over the valence edge of Al₀.₂₅Ga₀.₇₅N": [{"eV": 0.35, "spin": "both", "filling": 1.0, "largest_shares": {"H268": 0.15, "Ga117": 0.15, "H267": 0.12, "Ga139": 0.1}}, {"eV": 3.59, "spin": "both", "filling": 0.0, "largest_shares": {"Al144": 0.14, "H268": 0.09, "Ga142": 0.05, "Al141": 0.05}}]}, "end": {"iao_charges": {"H267": -0.09, "H268": -0.17, "Al144": 1.24, "Ga137": 0.79, "Ga139": 0.92, "Ga117": 0.78}, "localised orbitals over the valence edge of Al₀.₂₅Ga₀.₇₅N": [{"eV": 3.7, "spin": "both", "filling": 0.0, "largest_shares": {"Al144": 0.12, "Ga142": 0.1, "H268": 0.06, "N126": 0.05}}]}}, "ends_in_HSE06": {"start": [{"atom": "H267", "bonds_angstrom": {"H268": 0.754}}, {"atom": "H268", "bonds_angstrom": {"H267": 0.754}}, {"atom": "Al144", "bonds_angstrom": {"O154": 1.721, "N126": 1.866, "N131": 1.875}, "bond_angles_degrees": [93.2, 111.9, 142.4]}, {"atom": "Ga137", "bonds_angstrom": {"N124": 1.912, "N121": 1.975}, "bond_angles_degrees": [108.1]}, {"atom": "Ga139", "bonds_angstrom": {"O261": 1.765, "N127": 1.882, "N134": 1.931}, "bond_angles_degrees": [99.5, 114.6, 124.2]}, {"atom": "Ga117", "bonds_angstrom": {"N94": 1.907, "N92": 1.927, "N99": 1.928}, "bond_angles_degrees": [112.4, 113.0, 115.8]}], "end": [{"atom": "H267", "bonds_angstrom": {"Ga137": 1.546}}, {"atom": "H268", "bonds_angstrom": {"Ga117": 1.768, "Ga139": 1.876}, "bond_angles_degrees": [126.1]}, {"atom": "Al144", "bonds_angstrom": {"O154": 1.71, "N126": 1.863, "N131": 1.87}, "bond_angles_degrees": [93.5, 111.5, 144.8]}, {"atom": "Ga137", "bonds_angstrom": {"H267": 1.546, "N124": 1.883, "N121": 1.957}, "bond_angles_degrees": [107.3, 108.6, 143.7]}, {"atom": "Ga139", "bonds_angstrom": {"O261": 1.773, "H268": 1.876, "N127": 1.88, "N134": 1.909}, "bond_angles_degrees": [100.3, 102.6, 105.6, 105.6, 117.9, 122.7]}, {"atom": "Ga117", "bonds_angstrom": {"H268": 1.768, "N94": 1.906, "N92": 1.926, "N99": 1.935}, "bond_angles_degrees": [97.3, 107.4, 108.7, 113.2, 114.1, 114.4]}]}, "near_atoms_in_HSE06_angstrom": {"start": {"H268": [-1.19, 0.77, 2.03], "H267": [-1.93, 0.9, 1.94], "Ga137": [-0.85, 0.95, -0.27], "Ga139": [2.19, 0.36, 0.03], "Ga117": [0.31, -0.24, -2.62], "Al144": [-0.38, -2.32, 0.36], "O261": [2.09, -0.11, 1.73], "N121": [-2.74, 0.51, -0.63], "O151": [0.75, 2.35, 1.66], "N124": [-0.58, 2.8, -0.68], "O154": [-1.23, -2.06, 1.83], "N126": [-1.94, -2.64, -0.61], "N92": [-1.03, 1.06, -3.08], "N127": [2.6, 2.11, -0.56], "Ga140": [1.15, 3.25, 0.12], "N131": [1.09, -3.23, -0.37], "H156": [-1.84, 3.9, 1.71], "N134": [3.39, -1.0, -0.61], "Al106": [-2.78, 0.53, -2.56], "N99": [-0.08, -2.06, -3.11], "O263": [0.1, -0.96, 3.63], "Al109": [-0.57, 2.85, -2.53], "N94": [2.07, 0.29, -3.13], "Si204": [3.24, -0.95, 2.5], "Ga112": [2.52, 2.1, -2.51], "Si191": [0.78, 2.58, 3.25], "Ga138": [-1.93, 3.98, 0.18], "O266": [-0.74, 2.91, 3.72], "O153": [-4.45, 1.04, 1.58], "Al141": [-2.42, -4.41, -0.29], "Ga150": [5.15, -0.46, 0.01], "Ga77": [-1.0, 1.02, -5.07], "Ga143": [0.73, -5.13, 0.34], "Al79": [2.08, 0.26, -5.05], "N72": [0.35, -0.29, -5.6]}, "top, those over 0.1 Å from the start": {"H268": [0.0, 0.0, 0.0], "H267": [-0.42, 0.13, 0.82], "Ga137": [-1.35, 1.53, 0.56], "Ga139": [2.11, 0.24, -0.17], "Ga117": [0.42, -0.22, -2.38], "O261": [2.01, -0.14, 1.59], "O151": [0.63, 2.39, 1.65], "H156": [-2.2, 2.14, 1.71], "Al106": [-2.69, 0.57, -2.49], "Si204": [3.15, -0.92, 2.43], "Ga138": [-1.95, 4.12, -0.26], "O153": [-4.55, 1.0, 1.59]}, "end, those over 0.1 Å from the start": {"H268": [0.66, -0.14, -0.91], "H267": [-0.59, 0.07, 1.11], "Ga137": [-1.08, 1.18, 0.16], "Ga139": [2.26, 0.34, -0.06], "Al144": [-0.37, -2.43, 0.45], "O154": [-1.27, -2.31, 1.91]}}, "run_times": ["r²SCAN relaxation in our DFT code (266 atoms): 43 s on 16 vCPUs (AMD EPYC).", "r²SCAN single point with a search for lower states in our DFT code, 4 runs (266 to 267 atoms): 146 to 212 s each on 16 vCPUs (AMD EPYC, Intel Xeon).", "sketches of the reaction's routes from a model of springs: 4 s on 2 vCPUs (AMD EPYC).", "searches for saddles and their ends with a learned potential, and not DFT (267 atoms): 48 s on one shared H100.", "r²SCAN single point in our DFT code, 2 runs (267 atoms): 41 to 52 s each on 16 vCPUs (AMD EPYC, Intel Xeon).", "r²SCAN relaxation of a reaction's end in our DFT code, 5 runs (267 atoms): 175 to 492 s each on 16 vCPUs (AMD EPYC 9755, Intel Xeon).", "r²SCAN elastic band in our DFT code (267 atoms): 2,638 s on 16 vCPUs (Intel Xeon).", "HSE06 relaxation in our DFT code (266 atoms): 25 s on one H100.", "HSE06 single point with a search for lower states in our DFT code (266 atoms): 35 s on one H200.", "HSE06 relaxation of a reaction's end in our DFT code, 2 runs (267 atoms): 373 to 385 s each on 16 vCPUs (AMD EPYC, Intel Xeon).", "HSE06 elastic band in our DFT code (267 atoms): 4,313 s on 32 vCPUs (AMD EPYC).", "HSE06 single point with a search for lower states in our DFT code, 3 runs (267 atoms): 621 to 1,367 s each on 32 vCPUs (AMD EPYC, Intel Xeon).", "HISS single point with a search for lower states in our DFT code, 3 runs (267 atoms): 739 to 921 s each on 32 vCPUs (AMD EPYC).", "HISS single point with a search for lower states in our DFT code (266 atoms): 73 s on one H100.", "r²SCAN displacements of hydrogen in our DFT code, 3 runs (267 atoms): 338 to 682 s each on 16 vCPUs (AMD EPYC, Intel Xeon)."]}